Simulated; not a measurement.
{"formula": "MgPaPuO6", "space_group": "P-31c", "property": "relaxed structure and formation energy", "method": {"name": "r²SCAN", "program": "dft", "known_error": "On compounds of Pa to Cm in our tests, with or without rVV10, it missed over 50 measured formation enthalpies by 0.07 to 0.08 eV per atom and 147 volumes by 2.2% on average."}, "notes": ["A learned potential took the relaxation's first steps, and DFT finished it. No distortion of lower symmetry was looked for, except any that an order of spins or orbitals brings, so the crystal may be unstable against one.", "The values with spin–orbit coupling rest on a further run, with no atom moved and the spins started along c. All the others leave it out. With Pa to Cm we haven't tested the coupling's effect on the formation energy against measurement, and it can differ much between functionals and between programs.", "The hull is built from a list of measured and predicted phases of these elements, in the same method. Most of those were relaxed by a learned potential and then loosely by DFT, which in a few left the potential's cell as it was.", "In our tests the cohesive energies of Th to Cm missed by up to 1 eV per atom.", "The density takes Pu's mass number as 244.", "Our list of phases has no other structure of this formula, so none was compared.", "Few compounds of Pa have been made, so a missing competing phase is likelier than usual.", "A partly filled 5f shell has several states in r²SCAN, and a calculation can end in one that is up to 0.1 eV per atom above the lowest, with another gap and another ranking of the magnetic orders.", "The moments on plutonium are the spins alone, without the orbital moment, which opposes the spin and is usually as large or larger. The real moments on plutonium, and their order, may be quite different, or they may vanish.", "Protactinium and plutonium have no stable isotopes, so this crystal is radioactive.", "r²SCAN can choose the wrong magnetic order, or give one to a crystal that really has none."], "values": {"formation_energy_eV_per_atom": -3.279, "energy_above_hull_meV_per_atom": 80, "cohesive_energy_eV_per_atom": 6.43, "band_gap_eV": 1.26, "gap_is_direct": true, "least_direct_gap_eV": 1.26, "density_g_per_cm3": 8.2, "volume_Å3_per_atom": 13.39, "magnetic_order": "ferromagnetic", "kind_of_order_is_decided_in_this_method": true, "net_moment_μB_per_formula_unit": 3.0, "formation_energy_with_spin_orbit_eV_per_atom": -3.333, "band_gap_with_spin_orbit_eV": 1.16, "dimensions_of_bonding": 3, "is_polar": false, "nearest_neighbours_Å": {"Mg–O": 2.11, "Pu–O": 2.13, "Pa–O": 2.2}, "neighbours": {"Mg": "6 O at 2.11 Å [MgO₆ octahedron, angles 86 to 93°]", "Pa": "6 O at 2.20 Å [PaO₆ octahedron]", "Pu": "6 O at 2.13 Å [PuO₆ octahedron, angles 85 to 94°]", "O": "1 Mg at 2.11 Å, 1 Pu at 2.13 Å and 1 Pa at 2.20 Å"}, "shortest_distances_of_other_pairs_Å": {"Mg–Pu": 3.1, "Mg–Pa": 3.93, "Pa–Pu": 3.93}, "lowest_mixture_of_other_formulas": [{"formula": "MgPa2O6", "space_group": "C2/c", "share_of_atoms": 0.5, "formation_energy_eV_per_atom": -3.667, "structure_is_from": "our own calculations"}, {"formula": "PuO2", "space_group": "Fm-3m", "share_of_atoms": 0.333, "formation_energy_eV_per_atom": -3.581, "structure_is_from": "the Materials Project"}, {"formula": "MgO", "space_group": "Fm-3m", "share_of_atoms": 0.111, "formation_energy_eV_per_atom": -2.973, "structure_is_from": "the Materials Project"}, {"formula": "O2", "space_group": "C2/m", "share_of_atoms": 0.056, "formation_energy_eV_per_atom": -0.028, "structure_is_from": "the Materials Project"}], "energy_above_that_mixture_meV_per_atom": 80}, "structure": {"cell": {"a": 5.372, "c": 9.643}, "sites": [["Mg", "2c", "1/3", "2/3", 0.25], ["Pa", "2b", 0, 0, 0], ["Pu", "2d", "2/3", "1/3", 0.25], ["O", "12i", 0.004, 0.3365, 0.1316]], "relaxed_in": "r²SCAN", "before_relaxation": {"source": "a calculated one from the Alexandria database", "space_group": "P-31c", "cell": {"a": 5.406, "c": 9.708}, "sites": [["Mg", "2c", "1/3", "2/3", 0.25], ["Pa", "2b", 0, 0, 0], ["Pu", "2d", "2/3", "1/3", 0.25], ["O", "12i", 0.0012, 0.3343, 0.1315]]}}, "notes_on_the_results": {"notes": ["Through its 6 O, Mg shares edges with 3 Pu, and corners with 6 Pa. Through its 6 O, Pa shares corners with 6 Mg and 6 Pu. Through its 6 O, Pu shares edges with 3 Mg, and corners with 6 Pa.", "The formation energy is relative to hcp Mg, tetragonal Pa, distorted δ-Pu (not its usual form, antiferromagnetic in r²SCAN, unlike the real metal) and O₂ molecules.", "The band gap is direct, at Γ. Both edges of the gap belong to the majority spin. The conduction bands are as low at M, to within 0.01 eV. r²SCAN puts the filled 5f levels of plutonium too high and the empty ones too low, so the real gap may be much wider than r²SCAN's, as it was by 1.5 to 2 eV in our tests of three dioxides."]}, "run_times": {"relaxation_and_ground_state": ["The learned potential PET-OMat, first guess at the structure, which DFT may not use (18 atoms): 9 s on 4 vCPUs (AMD EPYC).", "r²SCAN single point, 7 runs (18 atoms): from 28 s (75 k-points, light settings) to 2.4 min (75 k-points, spin-polarised, light settings) on 4 vCPUs (Intel Xeon), summing to 8.7 min.", "r²SCAN single point, 15 runs (spin-polarised): from 17 s (18 atoms, 75 k-points, light settings) to 14 min (36 atoms, 96 k-points) on 16 vCPUs (Intel Xeon), summing to 56 min.", "r²SCAN relaxation, 3 runs (spin-polarised): from 95 s (18 atoms, 196 k-points, 6 steps) to 5.0 min (36 atoms, 24 k-points, 4 steps) on 16 vCPUs (Intel Xeon), summing to 9.6 min.", "r²SCAN single point with band energies, 2 runs (18 atoms, 180 k-points, spin-polarised): 4.2 min (bands at 32 k-points) and 6.0 min (bands at 93 k-points) on 16 vCPUs (Intel Xeon).", "r²SCAN single point with band energies (18 atoms, 32 k-points, bands at 13 k-points, spin-polarised): 99 s on 4 vCPUs (Intel Xeon).", "r²SCAN+SOC single point with band energies (18 atoms, 32 k-points, bands at 13 k-points): 2.5 min on 16 vCPUs (Intel Xeon).", "Together these used 22 vCPU-hours."]}}